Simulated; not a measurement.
{"formula": "C12H20Cl2ORuS", "space_group": "P-1", "property": "refractive index and optical absorption", "method": {"name": "r²SCAN+rVV10 by independent particles, moved to HSE06's gap, without excitons, local fields, phonons or spin–orbit coupling", "program": "dft", "known_error": "In our tests on three crystals of molecules or rare-gas atoms the refractive index was 6 to 9% too high, partly because their relaxed cells are denser than the measured ones."}, "notes": ["If this gap lies between the filled and the empty d levels of Ru, excitations within that shell can absorb light far below it.", "The onsets rest on HSE06's gap, which is too narrow in such crystals, and leave out excitons, which lower a real edge and so take back much of that error, or reverse it. In our two tests, that gap lay 0.3 and 0.4 eV above the measured edge of absorption.", "Coordinates of k are in the reciprocal axes of the conventional cell.", "The remaining notes are on the crystal's structure and ground state.", "In a crystal of molecules, the gap in r²SCAN+rVV10 was typically 35 to 45% narrower than by G₀W₀ in our tests."], "values": {"refractive_index_at_long_wavelengths": 1.79, "electronic_permittivity": 3.19, "refractive_index_at_589_nm": 1.82, "refractive_index_at_589_nm_by_polarisation": {"at 58° from a": 1.78, "at 31° from b": 1.81, "at 38° from c": 1.88}, "birefringence_at_long_wavelengths": 0.078, "birefringence_at_589_nm": 0.098, "abbe_number": 28, "onset_of_direct_absorption_at_1_per_μm_eV": 3.67, "onset_above_band_gap_eV": 0.05, "onset_of_direct_absorption_at_10_per_μm_eV": 4.97, "direct_absorption_at_589_nm_per_μm": 0, "efficiency_of_an_ideal_solar_cell_0.5_μm_thick_by_direct_absorption_percent": 0.6}, "structure": {"cell": {"a": 7.693, "b": 9.149, "c": 10.727, "alpha": 108.56, "beta": 94.42, "gamma": 97.92}, "sites": [["Ru", "2i", 0.2066, 0.1849, 0.24], ["H", "2i", 0.0656, 0.3795, 0.6406], ["H", "2i", 0.0109, 0.8145, 0.4775], ["H", "2i", 0.0685, 0.646, 0.5116], ["H", "2i", 0.0498, 0.3647, 0.0359], ["H", "2i", 0.1224, 0.0889, 0.9435], ["H", "2i", 0.1476, 0.6504, 0.1222], ["H", "2i", 0.1932, 0.5711, 0.2488], ["H", "2i", 0.1789, 0.4953, 0.8822], ["H", "2i", 0.2047, 0.2964, 0.8396], ["H", "2i", 0.2524, 0.8989, 0.0213], ["H", "2i", 0.3225, 0.1227, 0.5201], ["H", "2i", 0.355, 0.3007, 0.6589], ["H", "2i", 0.3649, 0.628, 0.1641], ["H", "2i", 0.3587, 0.9912, 0.7068], ["H", "2i", 0.3867, 0.4487, 0.9215], ["H", "2i", 0.4063, 0.7236, 0.668], ["H", "2i", 0.4552, 0.4668, 0.2607], ["H", "2i", 0.5022, 0.2793, 0.5346], ["H", "2i", 0.5353, 0.8562, 0.1491], ["H", "2i", 0.4219, 0.9103, 0.289], ["C", "2i", 0.0311, 0.3088, 0.5362], ["C", "2i", 0.1916, 0.4105, 0.0494], ["C", "2i", 0.2262, 0.5738, 0.1522], ["C", "2i", 0.2292, 0.1307, 0.0253], ["C", "2i", 0.2438, 0.4122, 0.9148], ["C", "2i", 0.2824, 0.2962, 0.0936], ["C", "2i", 0.3049, 0.0224, 0.0694], ["C", "2i", 0.3674, 0.2489, 0.554], ["C", "2i", 0.418, 0.3446, 0.2018], ["C", "2i", 0.439, 0.0714, 0.1817], ["C", "2i", 0.4949, 0.2336, 0.2453], ["C", "2i", 0.4858, 0.0445, 0.768], ["O", "2i", 0.2959, 0.4983, 0.4968], ["S", "2i", 0.2275, 0.3293, 0.4613], ["Cl", "2i", 0.0691, 0.9659, 0.2971], ["Cl", "2i", 0.0811, 0.7417, 0.7781]], "relaxed_in": "r²SCAN+rVV10", "starting_structure": "a measured one from the Crystallography Open Database"}, "ground_state": {"method": "r²SCAN+rVV10", "program": "dft", "energy_above_hull_meV_per_atom": 117, "magnetic_order": "none"}, "notes_on_the_results": {"notes": ["Every transition is moved up by 1.12 eV, which makes the least direct gap 3.65 eV, as in HSE06. The band gap in HSE06 is 3.62 eV, and without phonons nothing is absorbed between the two.", "The transition across r²SCAN+rVV10's least direct gap, at a point near k = (−0.09, 0.25, 0.37), is weak: its Kane energy 2|p|²/m is 0.05 eV, as a mean over polarisations. The first transition at that point whose mean Kane energy is 1 eV or more lies 1.71 eV higher.", "Some polarisation reaches 1 per μm at 3.65 eV, and at 4.19 eV all of them do, a spread of 0.54 eV. The first polarisation lies at 36° from b and the last at 12° from b, 43° apart.", "Up to 11 eV, the mean ε₂, smoothed by 0.1 eV, has peaks of 0.43 at 4.3 eV, 2.0 at 5.5 eV, 2.9 at 7.0 eV and 2.8 at 8.7 eV.", "The remaining notes are on the crystal's structure and ground state.", "Its volume ends 7% smaller than in the measured structure from which it began. The calculation leaves out thermal and zero-point expansion."]}, "run_times": {"this_property": ["HSE06 single point with band energies (74 atoms, 18 k-points, bands at 7 k-points): 64 s on 32 vCPUs (Intel Xeon).", "r²SCAN+rVV10 single point with independent-particle optics (74 atoms, 30 k-points, 294 bands, k·p interpolation between the k-points): 77 s on 16 vCPUs (Intel Xeon).", "r²SCAN+rVV10 single point with independent-particle optics (74 atoms, 30 k-points, 1 k-point for the optics, 112 empty bands): 74 s on 16 vCPUs (Intel Xeon).", "Together these used 74 vCPU-minutes."]}}